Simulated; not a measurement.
{"formula": "Cd2Re2O7", "space_group": "I-4m2", "property": "relaxed structure and ground state", "method": {"name": "PBE+D3", "program": "dft", "in_general": "The crystal is relaxed with density functional theory in a plane-wave PAW code, using PBE+D3, with spin. That is PBE, a GGA functional, with the D3(BJ) correction for dispersion forces. DFT starts from a learned potential's guess (PET-MAD or PET-OMat) where that lies near the starting structure, and from the starting structure too where the guess goes far. A few collinear magnetic orders are tried wherever a moment survives, and the relaxation keeps the starting symmetry unless such an order lowers it. All this is at 0 K, for perfectly ordered crystals, without zero-point energy, spin–orbit coupling or a Hubbard U."}, "structure": {"cell": {"a": 7.273, "c": 10.321}, "sites": [["Cd", "8i", 0.2386, 0, 0.8629], ["Re", "8i", 0.2507, 0, 0.3758], ["O", "2a", 0, 0, 0], ["O", "2c", 0, 0.5, 0.25], ["O", "4e", 0, 0, 0.2938], ["O", "4f", 0, 0.5, 0.5811], ["O", "8g", 0.3203, 0.3203, 0], ["O", "8h", 0.2995, 0.7995, 0.25]], "relaxed_in": "PBE+D3", "starting_structure": "a measured one from the Crystallography Open Database", "before_relaxation": {"space_group": "Fd-3m", "origin_choice": 2, "cell": {"a": 10.219}, "sites": [["Cd", "16c", 0, 0, 0], ["Re", "16d", 0.5, 0.5, 0.5], ["O", "8a", 0.125, 0.125, 0.125], ["O", "48f", 0.4411, 0.125, 0.125]]}}, "values": {"volume_Å3_per_atom": 12.41, "density_g_per_cm3": 8.63, "formation_energy_eV_per_atom": -1.376, "band_gap_eV": 0.0, "magnetic_order": "none"}, "measured": ["Measured at an unlisted temperature, in space group Fd-3m: a = 10.219 Å (Donohue et al., Inorganic Chemistry 4, 1152, 1965; COD 4344503). The relaxed volume is 2.3% larger. The relaxed crystal is less symmetric than the measured one: its cell's shape differs by strains of up to 0.2%, and its atoms are displaced by up to 0.23 Å."], "notes_on_the_results": {"notes": ["Relaxed Cd₂Re₂O₇: space group I-4m2, 22 atoms in the primitive cell, 12.41 Å³ per atom, 8.63 g/cm³", "The crystal began in space group Fd-3m with 22 atoms in the primitive cell, and lost some of that symmetry.", "Neighbours: Cd has 8 O (5 at 2.23 to 2.49 and 3 at 2.79 to 2.95 Å). Re has 6 O at 1.87 to 2.01 Å [ReO₆ octahedron, angles 84 to 96°]. O1 and O2 have 4 Cd at 2.23 to 2.24 Å. O3 and O6 have 2 Re at 1.98 to 2.01 Å (130 to 134° apart) and 2 Cd at 2.37 to 2.49 Å. O4 and O5 have 2 Re at 1.87 to 1.90 Å (146 to 152° apart) and 2 Cd at 2.79 to 2.95 Å. The shortest Cd–Cd distance is 3.47 Å, Cd–Re 3.52 Å and Re–Re 3.63 Å.", "Formation energy: −1.376 eV per atom, from hcp Cd (space group P6_3/mmc), hcp Re (space group P6_3/mmc) and O₂ molecules.", "Magnetism: no moments. This structure was reached by a start whose moments died as it relaxed, and no other start with spin was tried on it.", "This is the lowest state found from 14 collinear starts. On the structure relaxed from parallel spins, rougher runs with fewer k-points give the states these energies in meV per Re, by the share of Re–Re pairs that are opposed: 1/3 at 3.64 Å and 2/3 at 6.30 Å (0.6 μB on Re), −11.4; parallel (0.2 μB on Re), 0; 2/3 at 3.64 Å and 2/3 at 6.30 Å (0.4 μB on Re), +0.4; half at 3.64 Å and half at 6.30 Å (0.4 μB on Re), +1.4. With each relaxed and with the full k-points, this state lies 117 meV per Re below parallel spins. Parallel spins relaxed to another structure, so that difference includes the change of structure. The list leaves out further states, from +13.9 up.", "Band gap (PBE+D3): none, as the valence and conduction bands overlap, by at least 0.30 eV. The density of states at the Fermi level, averaged over about 0.1 eV, is 0.22 per eV per atom."]}, "run_times": {"this_calculation": ["PBE+D3 single point, 17 runs: from 4 s (22 atoms, 4×4×4 k-mesh, light settings) to 27 s (44 atoms, 32 k-points, spin-polarised, light settings) on 4 vCPUs (AMD EPYC), summing to 3.1 min.", "PBE+D3 single point, 2 runs: 19 s (22 atoms, 7×7×7 k-mesh) and 76 s (44 atoms, 245 k-points) on 16 vCPUs (Intel Xeon).", "PBE+D3 relaxation, 3 runs (spin-polarised): from 12 s (22 atoms, 5×5×5 k-mesh, 5 steps) to 1.9 min (44 atoms, 72 k-points, 12 steps) on 16 vCPUs, summing to 3.0 min.", "PBE+D3 relaxation (22 atoms, 5×5×5 k-mesh, 4 steps): 9 s on 4 vCPUs (AMD EPYC).", "PBE+D3 relaxation, 3 runs: from 48 s (22 atoms, 5×5×5 k-mesh, 4 steps) to 25 min (44 atoms, 72 k-points, spin-polarised, 13 steps) on 16 vCPUs, summing to 48 min.", "PBE+D3 single point, 2 runs: 16 s (22 atoms, 7×7×7 k-mesh) and 8.6 min (44 atoms, 245 k-points, spin-polarised) on 16 vCPUs (AMD EPYC).", "PBE+D3 single point with band energies, 3 runs (22 atoms, 200 k-points): from 14 s (bands at 9 k-points) to 76 s (bands at 249 k-points) on 16 vCPUs (Intel Xeon), summing to 1.8 min.", "s-dftd3, D3 dispersion energies at several volumes (44 atoms): 2 s on 4 vCPUs (Intel Xeon).", "Together these used 17 vCPU-hours."]}}